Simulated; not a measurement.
{"step": "CH2CHCHO* → CH2CHCO* + H*", "face": "Ni(111)", "about": "Part of a network of reactions for the thermal atomic layer deposition of Ni on itself. The slab was cut from the crystal at rev-vdW-DF2's lattice (a = 3.497 Å), and is 6.1 Å thick, with its lowest 50% of atoms held. It's a magnet in rev-vdW-DF2, with up to 0.7 μB on an atom, and the learned potentials that proposed its structures take no spin. In rev-vdW-DF2's tests of this slab with Cl, CO and an adatom, a finer k-mesh than the energies' moved an energy of adsorption by up to 0.01 eV (0.8%), a wider cell (where the site was the same) by 0.007 eV (0.4%), and more held layers by 0.01 eV (0.6%), where the percentages are of those energies' mean size. r²SCAN+rVV10 makes the clean slab a stronger magnet than rev-vdW-DF2 does (0.81 μB an atom against 0.65), and can stand apart on it: counted from CH₄ and H₂, it puts a C atom 0.48 eV higher, against at most 0.13 on the pure metals without spin.", "method": "Plane-wave PAW DFT in our DFT code. rev-vdW-DF2 made the structures and vibrations, from starts that learned potentials proposed, and r²SCAN+rVV10, optB88-vdW and RPBE are single points on those structures. optB88-vdW is close kin to rev-vdW-DF2, so their agreement shows little, and RPBE has no dispersion, so it binds large fragments too weakly. A star marks what is adsorbed. Each fragment is alone in its cell on a clean face, where a film that grows is crowded and rough. Energies are electronic, with no zero-point energy unless they say so. The slab is Ni64, with its lowest 32 atoms held, in a cell of 0.85 nm² by 22.5 Å, with a dipole correction. Its k-mesh is 2×2 shifted for structures and 3×3 shifted for energies, which are extrapolated from a Gaussian smearing of 0.2 eV. Each energy had a search for lower electronic states. rev-vdW-DF2's also tested for a magnet, and the other methods have spin only where it found one. Wavenumbers are with the slab held still, so by the reduced mass the stretch of a bond to one of its atoms is too low, by up to about half where that atom is much the lighter. Reactants and products are each at their lowest found, and apart, from runs that aren't among those timed here. Free molecules and solids were relaxed in rev-vdW-DF2 too, in cells and meshes of their own, and each method has one cutoff for them and the slab. Atoms count as bonded within 1.22 times the sum of their covalent radii plus 0.1 Å, and hollows of different stacking aren't told apart.", "search": "The learned potential PET-MAD began 18 scans and 40 guesses with the bonds half made, and refined the lowest, which it also tried at 24 other places. Another learned potential climbed from 32 copies of the lowest tops. DFT tried 2 of the lowest paths, and a lower one may exist. Moves between sites and conformers are taken to be faster than the step. One calculator jumped between all these structures, which is the likely cause of any warning on its trajectory's energy.", "known_errors": ["Against 15 barriers of small molecules on Ru, Rh, Ir and NiAl, derived from measurements (three are those of functionals that match molecular beams, one of them RPBE), the mean absolute error was 0.41 eV (46% of the mean size) in rev-vdW-DF2, 0.50 (55%) in r²SCAN+rVV10, 0.35 (39%) in optB88-vdW and 0.16 (18%) in RPBE. On average rev-vdW-DF2 put the 7 from the gas 0.56 eV (77%) too low, the 5 splittings on the surface 0.29 eV (31%) too low and the 3 recombinations 0.28 eV (22%) too high. In rev-vdW-DF2, 29 differences between them of over 0.2 eV (0.87 on average) were 58% off, and 86% had the right sign. So rev-vdW-DF2 missed our pass mark (0.2 eV and 25%, with differences under 50% off and 85% right in sign). RPBE met it. Trends between faces are barely tested. No measured case had a halogen, a precursor or a large ligand, or was on Mo or a silicide.", "A random 162 steps were searched again on PET-MAD alone, about three times as hard and from another seed. In rev-vdW-DF2 its top was over 0.1 eV lower (about 14% of a typical barrier) in 24, and that much higher in 11. Only 10 of the lower ones were converged saddles that lead to the products, and those were at most 0.5 eV lower.", "As a test of the program alone, VASP made r²SCAN+rVV10 single points on the same structures for 1099 steps of smaller fragments without spin. Its barriers differed from our DFT code's by a mean 0.004 eV (0.6% of their mean size), and by at most 0.03."], "outcome": "The top is a saddle that was converged on DFT's forces, with a negative curvature along its mode. DFT relaxations from its two sides gave the structures before and after it. Those could stop at 0.05 eV/Å, so either may be a shelf and no true minimum.", "top_above_the_reactants_eV": {"rev-vdW-DF2": 0.51, "r²SCAN+rVV10": 0.54, "optB88-vdW": 0.64, "RPBE": 0.6, "range": "0.13 eV, 23% of their mean size (0.13 eV without RPBE)"}, "top_above_the_free_molecule_eV": {"rev-vdW-DF2": -1.33, "r²SCAN+rVV10": -1.71, "optB88-vdW": -1.14, "RPBE": 0.11, "range": "1.82 eV, 170% of their mean size (0.57 eV without RPBE)", "signs": "differ, but only by RPBE's"}, "reaction_energy_eV": {"rev-vdW-DF2": -0.03, "r²SCAN+rVV10": 0.08, "optB88-vdW": 0.08, "RPBE": 0.06, "range": "0.11 eV, of values near zero (0.11 eV without RPBE)", "signs": "too near zero to tell"}, "rates": {"about": "By transition-state theory, at kT/h over the highest in free energy of the top and the two sides, with no tunnelling, diffusion or count of equivalent paths. Where two fragments meet, a constant is per site, and is to be multiplied by both coverages. The adsorbate's atoms vibrate harmonically on a rigid slab, with imaginary modes and those under 50 cm⁻¹ raised to that, which understates the entropy of what is loosely bound.", "°C": [200, 300, 400], "forward": {"rev-vdW-DF2_zero_point_change_to_the_top_eV": -0.2, "rev-vdW-DF2_prefactor_over_the_top_at_300_°C_per_s": "6.7e+12", "log10_rate_constant_per_s": {"rev-vdW-DF2": [9.4, 10.1, 10.6], "r²SCAN+rVV10": [9.1, 9.8, 10.3], "optB88-vdW": [8.0, 8.9, 9.6], "RPBE": [8.5, 9.3, 9.9], "range": [1.4, 1.2, 1.0], "range_without_RPBE": [1.4, 1.2, 1.0]}}, "backward": {"rev-vdW-DF2_zero_point_change_to_the_top_eV": -0.02, "rev-vdW-DF2_prefactor_over_the_top_at_300_°C_per_s": "1.2e+13", "log10_rate_constant_per_s": {"rev-vdW-DF2": [7.5, 8.5, 9.2], "r²SCAN+rVV10": [8.4, 9.2, 9.8], "optB88-vdW": [7.3, 8.4, 9.1], "RPBE": [7.5, 8.5, 9.3], "range": [1.1, 0.8, 0.7], "range_without_RPBE": [1.1, 0.8, 0.7]}}, "from_the_gas": {"about": "Of an ideal gas that is trapped at every collision, and then either leaves or takes this step, on 15 sites a nm².", "collisions_per_site_and_s_at_10_Pa": [11000.0, 9800.0, 9000.0], "log10_chance_per_collision": {"rev-vdW-DF2": [0.0, 0.0, 0.0], "r²SCAN+rVV10": [0.0, 0.0, 0.0], "optB88-vdW": [0.0, 0.0, 0.0], "RPBE": [-5.2, -5.2, -5.1], "range": [5.2, 5.2, 5.1], "range_without_RPBE": [0.0, 0.0, 0.0]}}}, "in_rev-vdW-DF2": {"apart": {"CH2CHCHO*": "C to 1 Ni (×3); O to 2 Ni", "CH2CHCO*": "C to 2 Ni; C to 1 Ni; C to 3 Ni; O to 1 Ni", "H*": "H to 3 Ni"}, "along_the_path": {"before": {"eV_against_the_top_on_the_structures_mesh": -0.3, "parting_C6–H7_Å": 1.16, "bonded": "C to 2 Ni; C to 1 Ni; C to 3 Ni; H to 1 Ni; O to 1 Ni"}, "top": {"eV_against_the_top_on_the_structures_mesh": 0.0, "parting_C6–H7_Å": 1.66, "bonded": "C to 2 Ni; C to 1 Ni; C to 3 Ni; H to 1 Ni; O to 1 Ni"}, "after": {"eV_against_the_top_on_the_structures_mesh": -0.55, "parting_C6–H7_Å": 2.82, "bonded": "C to 2 Ni; C to 1 Ni; C to 3 Ni; H to 3 Ni; O to 1 Ni"}}, "at_the_top": {"bonds_to_the_slab_Å": {"C1–Ni(s)": [2.1, 2.19], "C4–Ni(s)": [2.02], "C6–Ni(s)": [1.95, 2.14, 2.26], "H7–Ni(s)": [1.51], "O8–Ni(s)": [1.96]}, "own_bonds_Å": {"C1–H2": 1.1, "C1–H3": 1.13, "C1–C4": 1.45, "C4–H5": 1.09, "C4–C6": 1.44, "C6–O8": 1.29}, "bader_charge_e": -0.71, "bader_charges_e": {"C1": -0.24, "H2": 0.06, "H3": 0.04, "C4": -0.09, "H5": 0.07, "C6": 0.54, "H7": -0.06, "O8": -1.04}, "work_function_eV": {"clean": 5.33, "with_it": 4.88}, "d_band_centre_of_the_bonded_atoms_when_clean_eV": -1.46, "moment_of_the_cell_μB": {"clean": 41.45, "with_it": 40.07}, "largest_move_of_a_slab_atom_Å": 0.11, "wavenumbers_cm-1": "751i 95 172 181 299 322 357 414 507 522 539 591 799 921 980 1086 1109 1268 1337 1371 1793 2609 2958 3043", "structure_Å": "C1 0.00 0.00 1.74; H2 -0.80 0.54 2.28; H3 0.97 0.57 1.88; C4 0.08 -1.42 2.02; H5 -0.65 -1.90 2.68; C6 1.20 -2.22 1.59; H7 2.58 -1.30 1.54; O8 1.37 -3.44 1.97; Ni(s) -1.36 0.44 0.09; Ni(s) 1.08 0.53 0.03; Ni(s) -0.20 -1.72 0.05; Ni(s) 1.11 -3.91 0.09; Ni(s) 2.33 -1.67 0.10"}}, "notes": ["No barrier was sought between the gas and its adsorbed state."], "run_times": ["a search for a fragment's poses with the learned potential PET-MAD (72 atoms): 481 s on 16 vCPUs (AMD EPYC).", "a search for a step's saddles with the learned potential PET-MAD (72 atoms): 1,144 s on 16 vCPUs (Intel Xeon).", "rev-vdW-DF2 search for a saddle and its ends in our DFT code, with the learned potential PET-MAD choosing the steps, 2 runs (72 atoms): 1,669 to 4,941 s each on 16 vCPUs (Intel Xeon).", "rev-vdW-DF2 relaxation of a slab in our DFT code (64 atoms): 78 s on 16 vCPUs (AMD EPYC).", "rev-vdW-DF2 single point on a slab in our DFT code, with a search for lower electronic states, 3 runs (64 to 72 atoms): 145 to 265 s each on 16 vCPUs (AMD EPYC, Intel Xeon).", "r²SCAN+rVV10 single point on a slab in our DFT code, with a search for lower electronic states, 2 runs (64 to 72 atoms): 539 to 550 s each on 16 vCPUs (AMD EPYC, Intel Xeon).", "optB88-vdW single point on a slab in our DFT code, with a search for lower electronic states, 2 runs (64 to 72 atoms): 134 to 158 s each on 16 vCPUs (AMD EPYC).", "RPBE single point on a slab in our DFT code, with a search for lower electronic states, 2 runs (64 to 72 atoms): 316 to 322 s each on 16 vCPUs (Intel Xeon).", "searches for saddles and their ends with a learned potential, and not DFT (72 atoms): 18 s on one shared H100.", "rev-vdW-DF2 force constants of an adsorbate by finite differences in our DFT code, 2 runs (72 atoms): 868 to 1,506 s each on 16 vCPUs (AMD EPYC, Intel Xeon)."]}